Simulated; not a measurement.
{"formula": "Ca4Sn3GeN8", "space_group": "R-3m", "property": "band gap", "method": {"name": "HSE06, without phonons or spin–orbit coupling, but for the values that name the coupling", "program": "dft", "known_error": "In our tests on 150 semiconductors to which it gave 1 to 4 eV, HSE06 missed the measured gap by 0.3 eV on average, and was up to about 1 eV too narrow in ionic ones."}, "notes": ["Whether the gap is direct is left open, since the calculated cell is nearly 4 copies of a smaller one, whose bands it folds together.", "The change that spin–orbit coupling makes to the gap is from HSE06 made self-consistent with it."], "structure": {"cell": {"a": 6.531, "c": 16.426}, "sites": [["Ca", "3a", 0, 0, 0], ["Ca", "9e", 0.5, 0, 0], ["Sn", "9d", 0.5, 0, 0.5], ["Ge", "3b", 0, 0, 0.5], ["N", "6c", 0, 0, 0.2392], ["N", "18h", 0.1616, 0.8384, 0.5708]], "relaxed_in": "r²SCAN", "starting_structure": "a calculated one from the Alexandria database"}, "values": {"band_gap_eV": 2.56, "gap_type": null, "least_direct_gap_eV": null, "band_gap_with_spin_orbit_eV": 2.56}, "ground_state": {"method": "r²SCAN", "program": "dft", "energy_above_hull_meV_per_atom": 102, "band_gap_eV": 1.87, "band_gap_with_spin_orbit_eV": 1.86, "magnetic_order": "none"}, "run_times": {"this_property": ["HSE06 single point with band energies, 2 runs (16 atoms, bands at 1 k-point): 8 s (16 k-points) and 20 s (4×4×4 k-mesh) on 16 vCPUs (AMD EPYC).", "HSE06+SOC single point with band energies (16 atoms, 16 k-points, bands at 1 k-point): 47 s on 16 vCPUs (AMD EPYC).", "Together these used 20 vCPU-minutes."]}}